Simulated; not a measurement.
{"formula": "YbAg2", "space_group": "I4/mmm", "property": "surface energy and work function", "of": {"face": "(0 0 1)", "termination": "Ag, with Yb at 1.66 Å beneath it as cut"}, "method": {"name": "r²SCAN on a slab", "program": "dft", "known_error": "In our r²SCAN tests on four faces of Fe and Ni, work functions were 0.25 to 1.0 eV too low, and Fe's mean surface energy matched measurement; other magnets' are untested."}, "notes": ["The slab was started in the crystal's magnetic order, and no other was tried at the face.", "The surface stress is rough: in our test on one face of a metal, it went from 0.8 to 1.9 N/m with the mesh and the thickness.", "The cut breaks 29.6 Ag–Ag (2.96 Å) and 14.8 Yb–Ag (3.07 Å) bonds per nm², for the two new faces together.", "The slab is bare and stoichiometric. A learned potential (PET-OMat) chose its cut and starting positions, from which r²SCAN relaxed it. A reconstruction may have been missed, and no other thickness was tried.", "The values leave out spin–orbit coupling.", "The remaining notes are on the crystal's structure and ground state.", "A real form can lie above another if it is made at high pressure or temperature. DFT can also misrank two forms, as r²SCAN puts rutile above anatase, and hcp Co above bcc.", "r²SCAN binds trivalent Yb too weakly, by about 0.6 eV for each Yb atom beyond its usual error, and divalent YbCl₂ by 0.4, in our tests against measurement. It also puts Yb's filled 4f levels too high, which narrows the gap of a compound of divalent Yb or closes it."], "caution": "Some of these results are doubtful; see the notes after them.", "structure": {"cell": {"a": 3.674, "c": 9.452}, "sites": [["Yb", "2a", 0, 0, 0], ["Ag", "4e", 0, 0, 0.3247]], "relaxed_in": "r²SCAN", "starting_structure": "a calculated one from the Materials Project", "slab": {"atoms": 18, "thickness_A": 14.2, "surface_cell": {"a": 5.2, "b": 5.2, "gamma": 90.0}}}, "values": {"surface_energy_J_per_m2": 1.05, "work_function_eV": 4.13, "tensile_surface_stress_averaged_over_directions_N_per_m": 0.7, "outer_atoms_move_out_from_slab_middle_A": {"Ag": -0.02}}, "ground_state": {"method": "r²SCAN", "program": "dft", "energy_above_hull_meV_per_atom": 34, "magnetic_order": "antiferromagnetic", "kind_of_order_is_decided_in_this_method": false}, "notes_on_the_results": {"notes": ["Those differ slightly, which adds to the error of any difference between the runs, and can by itself fail a check.", "The remaining notes are on the crystal's structure and ground state.", "The crystal lies 34 meV per atom above another structure of this formula, one from the Materials Project in space group Imma.", "The magnetic order is undecided, since the lowest states are too close to rank with confidence. DFT often gives a metal weak moments that the real one lacks, so this one's may not be real.", "Spin–orbit coupling takes the ground state's density of states at the Fermi level from 1.09 to 1.88 per eV per atom. So large a change may come from a sharp peak, and is then unreliable."]}, "run_times": {"this_property": ["The learned potential PET-OMat, first guess at the structure, which DFT may not use (6 atoms): 9 s on 4 vCPUs (AMD EPYC).", "The learned potential PET-OMat, screening and relaxations of candidate slabs, 3 runs (at most 96 atoms): from 30 s (1 face) to 2.4 min (12 faces) on 16 vCPUs, summing to 3.4 min.", "r²SCAN relaxation in a fixed cell (12 atoms, 49 k-points, spin-polarised, cell with vacuum, 5 steps): 4.3 min on 16 vCPUs (AMD EPYC).", "r²SCAN single point, 3 runs (spin-polarised): from 94 s (6 atoms, 1,573 k-points) to 2.5 min (12 atoms, 121 k-points, cell with vacuum) on 16 vCPUs, summing to 5.7 min.", "r²SCAN single point (18 atoms, 121 k-points, spin-polarised, cell with vacuum): 29 min on 32 vCPUs (Intel Xeon).", "r²SCAN relaxation in a fixed cell, 4 runs (spin-polarised, cell with vacuum): from 25 s to 2.9 min (both of those: 18 atoms, 35 k-points, 4 steps) on 16 vCPUs, summing to 5.6 min.", "r²SCAN single point, with its SCF unconverged (18 atoms, 121 k-points, spin-polarised, cell with vacuum): 6.3 min on 16 vCPUs (AMD EPYC).", "r²SCAN single point, 5 runs (spin-polarised): from 31 s (6 atoms, 1,672 k-points) to 7.7 min (36 atoms, 48 k-points, cell with vacuum) on 16 vCPUs, summing to 19 min.", "Together these used 27 vCPU-hours.", "These runs were for 5 cuts of its faces together."]}}